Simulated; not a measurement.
{"formula": "MnBr2", "space_group": "R-3m", "property": "electronic permittivity and Born charges", "method": {"name": "HSE06 perturbation theory, with the ions held, on the structure from r²SCAN+U+rVV10 (U = 1.7 eV on Mn), in its magnetic order", "program": "dft", "known_error": "In our tests of HSE06 on 15 magnetic insulators, beside four in which it gave no value or didn't finish, the electronic permittivity was typically 6% from the measured one, and no crystal's mean error was much over 10%, except in two compounds of Eu, whose values were 20 and 51% too high, but no tested crystal was made of layers or chains."}, "notes": ["The indices and the reflectance, at normal incidence, hold well below the gap and above the vibrations, and the polarisability is by Clausius and Mossotti's relation. A single permittivity is a mean over directions, and the single index and the reflectance follow from the mean electronic permittivity. The principal indices are listed lowest first, and the birefringence is their spread.", "Tensors have x along a and y in the plane of a and b, and a Born tensor is that of the atom at its site's listed position, with a row for each direction of the field.", "The structure's stability wasn't tested in HSE06.", "The remaining notes are on the crystal's structure and ground state.", "In our tests on five chlorides and bromides, the gap in r²SCAN with a U was up to 1.5 eV too narrow.", "r²SCAN+U+rVV10 can choose the wrong magnetic order, or give one to a crystal that really has none."], "caution": "Some of these results are doubtful; see the notes after them.", "values": {"electronic_permittivity": 3.65, "refractive_index": 1.91, "principal_refractive_indices": [1.807, 1.961, 1.961], "birefringence": 0.154, "reflectance_below_the_gap": 0.098, "electronic_polarisability_Å3_per_formula_unit": 9.05, "electronic_permittivity_tensor": [[3.84, 0, 0], [0, 3.84, 0], [0, 0, 3.26]], "born_charges_e": [{"site": "Mn", "mean": 2.25, "tensor": [[2.62, 0, 0], [0, 2.62, 0], [0, 0, 1.51]]}, {"site": "Br", "mean": -1.13, "tensor": [[-1.31, 0, 0], [0, -1.31, 0], [0, 0, -0.76]]}]}, "structure": {"cell": {"a": 3.862, "c": 18.772}, "sites": [["Mn", "3a", 0, 0, 0], ["Br", "6c", 0, 0, 0.2525]], "relaxed_in": "r²SCAN+U+rVV10 (U = 1.7 eV on Mn)", "starting_structure": "a calculated one from the Materials Project"}, "ground_state": {"method": "r²SCAN+U+rVV10", "program": "dft", "energy_above_hull_meV_per_atom": 0, "magnetic_order": "antiferromagnetic"}, "notes_on_the_results": {"notes": ["Those differ slightly, which adds to the error of any difference between the runs, and can by itself fail a check.", "The field's k-mesh was a little too coarse. So HSE06's response is corrected by half of the change that PBEsol+U shows from that mesh to a converged one, since HSE06's electronic permittivity changed by about that share in our tests. Uncorrected, the mean electronic permittivity is 3.60."]}, "run_times": {"this_property": ["HSE06 single point (6 atoms, 16 k-points, spin-polarised): 4 s on 16 vCPUs (AMD EPYC).", "HSE06 DFPT permittivity and Born charges with their ground state (6 atoms, 16 k-points, spin-polarised): 4.1 min on 16 vCPUs (AMD EPYC).", "PBEsol+U single point, 2 runs (6 atoms, spin-polarised): 7 s (100 k-points) and 9 s (256 k-points) on 4 vCPUs (Intel Xeon).", "PBEsol+U single point with band energies, 2 runs (6 atoms, 256 k-points, spin-polarised): 11 s (bands at 18 k-points) and 16 s (bands at 59 k-points) on 4 vCPUs (Intel Xeon).", "PBEsol+U DFPT permittivity and Born charges with their ground state (6 atoms, 16 k-points, spin-polarised): 35 s on 4 vCPUs (Intel Xeon).", "PBEsol+U DFPT permittivity and Born charges with their ground state (6 atoms, 100 k-points, further k-points of its own for the field's response, spin-polarised): 46 s on 4 vCPUs (Intel Xeon).", "Together these used 75 vCPU-minutes."]}}